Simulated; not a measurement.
{"formula": "C6H4AgN3O3", "space_group": "P2_1/c", "property": "spin–orbit splittings at the band edges", "method": {"name": "r²SCAN with spin–orbit coupling", "program": "dft", "known_error": "In our tests on 11 semiconductors with no atom heavier than tellurium, r²SCAN's split-off energies were typically 5% under the measured ones (in Carrier and Wei, arXiv:cond-mat/0403409), while its gaps are usually too narrow, and its spin splittings have had only one test against measurement (Sakano et al., arXiv:1205.3005)."}, "notes": ["The bands, and so the gap, were made self-consistent with spin–orbit coupling, with no atom moved.", "The crystal has an inversion, which with time reversal keeps every level twofold, so no band's spins are split.", "Coordinates of k are in the reciprocal axes of the conventional cell.", "The remaining notes are on the crystal's structure and ground state.", "Another structure of this formula may hold other molecules, as an isomer does, and then isn't a form of the same compound.", "r²SCAN+rVV10 puts Cu's and Ag's filled d levels too high, so such a compound's gap is typically 0.6 to 1.1 eV too narrow, and can close."], "caution": "The crystal's structure or ground state is in some doubt; see the notes after the results.", "values": {"r²SCAN_gap_without_the_coupling_eV": 2.41, "r²SCAN_gap_with_the_coupling_eV": 2.39, "valence_top_at": "Γ", "conduction_bottom_at": "near k = (0.21, 0.29, −0.25)", "valence_spin_splitting_meV": 0, "valence_spin_splitting_coefficient_α_eV_Å": 0, "conduction_spin_splitting_meV": 0, "conduction_spin_splitting_coefficient_α_eV_Å": 0}, "structure": {"cell": {"a": 7.104, "b": 7.145, "c": 15.535, "beta": 108.16}, "sites": [["Ag", "4e", 0.2417, 0.1797, 0.1173], ["C", "4e", 0.0529, 0.1894, 0.9039], ["C", "4e", 0.1396, 0.0057, 0.3566], ["C", "4e", 0.1457, 0.1321, 0.4253], ["C", "4e", 0.2198, 0.6705, 0.8813], ["C", "4e", 0.3075, 0.5749, 0.0366], ["C", "4e", 0.3042, 0.7117, 0.9725], ["O", "4e", 0.2495, 0.1642, 0.7582], ["O", "4e", 0.4688, 0.0165, 0.8655], ["O", "4e", 0.4702, 0.5841, 0.7599], ["N", "4e", 0.0311, 0.5492, 0.6138], ["N", "4e", 0.229, 0.095, 0.5143], ["N", "4e", 0.417, 0.0885, 0.7875], ["H", "4e", 0.0737, 0.0445, 0.2864], ["H", "4e", 0.2185, 0.7741, 0.8304], ["H", "4e", 0.3686, 0.6526, 0.4945], ["H", "4e", 0.376, 0.5997, 0.1085]], "relaxed_in": "r²SCAN+rVV10", "starting_structure": "a measured one from the Crystallography Open Database"}, "ground_state": {"method": "r²SCAN+rVV10", "program": "dft", "energy_above_hull_meV_per_atom": 514, "magnetic_order": "none"}, "notes_on_the_results": {"notes": ["Without the coupling, neither edge is a threefold level that lies clear of the other bands, so no split-off energy is given.", "The remaining notes are on the crystal's structure and ground state.", "Another structure of this formula, a measured one (COD 2017939) in space group P-1, lies 290 meV per atom below the crystal."]}, "run_times": {"this_property": ["r²SCAN single point, 2 runs (68 atoms): 7 s (18 k-points) and 14 s (60 k-points) on 16 vCPUs (AMD EPYC).", "r²SCAN single point with band energies, 2 runs (68 atoms, 18 k-points): 11 s (bands at 21 k-points) and 20 s (bands at 60 k-points) on 16 vCPUs (AMD EPYC).", "r²SCAN+SOC single point with band energies (68 atoms, 18 k-points, with a search for the band edges over many further k-points): 28 s on 16 vCPUs (AMD EPYC).", "Together these used 21 vCPU-minutes."]}}